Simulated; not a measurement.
{"material": "amorphous SiO₂/largely crystalline HfO₂ with an oxide layer of 50% Be and 50% P, at 3.6×10¹⁴ cations/cm²", "family": "thinner and thicker dipole layers between amorphous silica and largely crystalline hafnia", "design": {"dopant": "P", "codopant": "Be", "share": 50, "cations": 4}, "added_cations_1e14_per_cm2": {"Be": 1.81, "P": 1.81}, "method": "Learned potentials made this structure. NEP89 quenched the two films, and PET-MAD relaxed them, and then, with every mass set to 25 u, melted the middle of the stack at 5000 K, held it at 3200 K for 4.5 ps, cooled it to 1400 K in 9 ps and then to 100 K, and relaxed it. r²SCAN at 500 eV (PAW, Γ point, dipole correction) then relaxed it for up to 12 steps, towards 0.12 eV/Å. Atoms tagged 0 stayed where the potentials put them, and those tagged 2 moved as one body. The undoped stacks' and crystalline oxides' values were calculated beforehand in the DFT code, with the same PAW files. A threshold shift is the vacuum step of a blank, which is the same stack with a layer of HfO₂, less this stack's. In trials with P alone, at eight cations a cell, no chain of bonds joined the silica to the hafnia in 3 of 16 cells. The shift of such a cell is that of two separate faces with the oxide between them, and not of a bonded gate stack. The blank's layer has as many cations as this one. What HSE06 adds to the blank is taken from a blank with eight. No cell was tested for whether bonds still join the silica to the hafnia.", "check_against_measurements": "At this dose the method failed its check. With La, Al and Y, mean shifts from the blank were 0.165 V off, where predicting no shift gives 0.166, though the three came out in the measured order. From the stack with no layer, which wasn't the check's zero, they were 0.05 V off. The measured values were interpolated or scaled from other doses, and the other elements and quantities are unchecked at this one. No measured shift was compared for Be. No measured shift was compared for P.", "limits": "There is no silicon channel, gate metal or fixed charge, and the layer was put at the interface by hand. The potentials have no explicit long-range electrostatics. PET-MAD's energies favour large dipoles more than r²SCAN's do, so it probably exaggerates differences between layers. The slab's free faces can set its gap. The melt's height is fixed by an assumed volume for each oxide, which the added thickness mostly repeats.", "note": "This is one small glass. Its step scatters from glass to glass by 0.6 to 1.2 V, depending on the layer, so only the mean of many is a prediction. A state's shares are as the DFT code divides it among the atoms, and another division would give other shares.", "zero_of_the_shifts": "The blank only adds HfO₂ to HfO₂, which should shift nothing, yet its vacuum step lies 0.21 ± 0.05 V from that of the stack with no layer, for an unknown cause. So the zero of these shifts is unsure by about that much, and those from the blank were mostly more negative than the measured ones. This layer's mean shift is negative from the blank and positive from the stack with no layer, so the calculation doesn't show which way it moves a threshold.", "threshold_shift_of_all_cells_V": {"mean": -0.17, "standard_error": 0.089, "cells": 127, "mean_from_the_stack_with_no_layer": 0.041}, "r2SCAN": {"vacuum_step_hafnia_less_silica_eV": 0.463, "slab_gap_eV": 2.476, "highest_filled_state_shares": {"O": 0.95, "Si": 0.0, "Hf": 0.05, "P": 0.0, "Be": 0.0}, "lowest_empty_state_shares": {"O": 0.53, "Si": 0.47, "Hf": 0.0, "P": 0.0, "Be": 0.0}, "threshold_shift_V": -1.522, "largest_force_left_eV_per_angstrom": 0.313, "dopants": {"Be": {"effective_coordination_number": 2.91, "oxygen_bond_angstrom": 1.548, "share_of_its_oxygens_on_Si": 0.67, "share_of_its_oxygens_on_Hf": 0.5}, "P": {"effective_coordination_number": 3.99, "oxygen_bond_angstrom": 1.532, "share_of_its_oxygens_on_Si": 0.12, "share_of_its_oxygens_on_Hf": 0.88}}, "Si_O_Si_bridges": 42, "oxygens_on_one_Si": 11, "O_O_bonds": 0}, "structure_from_the_learned_potentials": {"cell_angstrom": [10.5, 10.5, 28.0], "elements": "O O Si O O O O Si Si O O Si O O O Si O O Si Si Si O O Si O O O Si O O Si Si O O O O O Si Si O O O Si Si O O Si O O Si O O O O O O O O O Si O Si Si O O O O Si Si O O Si Hf O O O Hf Hf O O O Hf O Hf O Hf Hf O O Hf Hf O O O O Hf O O O O Hf Hf O Hf Hf O O O O O O O O O Hf Hf Hf Hf O O O O O Hf O O Hf O O O O Hf O O O Hf Hf O O O Hf O O O O P P O O O Be O Be O O", "tags": "10001011101011000110110111110011001110110101000100010101111001010000100011221212111121222222212221121212211211221112122212211111111212221122122111111111111", "positions_angstrom": [[8.804, 2.606, 10.669], [0.514, 7.755, 8.164], [7.578, 5.099, 6.202], [5.448, 2.96, 7.557], [10.023, 0.507, 11.57], [6.96, 9.418, 5.985], [2.119, 4.633, 11.702], [8.107, 3.179, 12.077], [2.875, 0.412, 9.655], [1.35, 4.02, 5.618], [1.807, 1.644, 12.682], [0.034, 3.964, 6.602], [1.532, 1.047, 10.231], [6.744, 2.393, 15.116], [3.249, 5.728, 5.848], [6.077, 6.374, 8.456], [7.47, 6.648, 5.629], [10.357, 5.895, 10.258], [9.114, 1.061, 10.369], [3.808, 7.034, 6.612], [5.56, 4.704, 10.851], [6.724, 3.792, 11.464], [5.039, 7.69, 5.784], [0.364, 2.719, 15.362], [1.425, 7.08, 12.013], [7.884, 1.789, 12.91], [7.832, 0.003, 10.579], [4.759, 9.392, 11.592], [6.71, 7.757, 7.889], [0.316, 5.029, 7.794], [6.701, 10.004, 9.643], [2.748, 1.496, 14.008], [4.504, 6.445, 7.986], [2.979, 3.756, 7.689], [8.862, 4.243, 13.004], [3.801, 10.489, 10.918], [2.227, 8.129, 14.313], [4.164, 3.02, 8.514], [1.4, 5.841, 10.972], [9.457, 1.956, 15.007], [4.05, 3.232, 5.366], [2.071, 6.188, 9.491], [5.555, 2.891, 5.95], [1.116, 0.58, 11.734], [9.461, 0.794, 8.796], [3.743, 1.508, 8.922], [9.966, 0.881, 7.267], [5.628, 8.988, 10.163], [0.534, 10.145, 6.954], [2.902, 4.169, 6.098], [2.411, 9.718, 8.694], [6.124, 6.019, 10.024], [6.595, 4.036, 5.438], [4.777, 5.328, 12.149], [0.008, 2.388, 6.99], [7.419, 10.395, 14.806], [5.896, 9.835, 12.574], [3.855, 8.179, 12.201], [1.564, 9.594, 12.131], [0.559, 6.25, 8.805], [9.084, 4.483, 6.037], [7.922, 1.491, 14.527], [1.488, 8.949, 7.608], [4.612, 3.832, 9.856], [8.576, 0.774, 6.457], [6.12, 1.372, 5.775], [6.996, 5.216, 7.738], [7.029, 0.372, 6.711], [2.234, 8.261, 12.701], [2.605, 8.134, 6.722], [6.599, 0.377, 8.336], [6.583, 7.89, 6.265], [5.051, 3.432, 15.418], [3.038, 9.045, 19.041], [6.314, 5.563, 22.626], [1.395, 0.315, 20.82], [4.142, 4.12, 18.492], [2.506, 9.062, 21.102], [3.179, 5.695, 14.014], [9.172, 3.813, 20.622], [5.218, 5.745, 18.381], [1.783, 6.056, 15.339], [5.983, 3.312, 17.351], [9.27, 4.144, 18.216], [3.872, 2.065, 22.591], [3.612, 9.107, 15.554], [10.42, 0.311, 22.208], [3.925, 0.315, 20.626], [9.12, 2.064, 22.582], [2.509, 2.064, 21.111], [7.756, 5.562, 21.098], [9.119, 5.567, 22.578], [6.315, 9.058, 22.627], [2.445, 2.359, 18.799], [1.063, 2.063, 22.634], [5.17, 0.309, 22.211], [3.922, 3.812, 20.627], [8.01, 9.081, 18.938], [3.396, 0.015, 14.115], [6.641, 3.81, 20.82], [3.898, 7.192, 18.458], [5.169, 7.309, 22.205], [8.874, 0.059, 17.008], [5.17, 3.81, 22.212], [7.758, 2.061, 21.104], [8.086, 5.537, 19.002], [2.985, 7.318, 16.58], [1.392, 3.812, 20.821], [2.75, 5.558, 18.989], [7.453, 6.581, 13.747], [9.17, 7.311, 20.615], [6.642, 0.311, 20.817], [10.498, 5.644, 18.013], [3.512, 3.981, 16.621], [5.552, 6.567, 13.802], [10.417, 3.812, 22.21], [7.373, 9.313, 16.939], [2.506, 5.564, 21.105], [1.062, 5.565, 22.628], [9.174, 0.316, 20.62], [8.29, 7.611, 16.722], [3.92, 7.31, 20.621], [6.315, 2.059, 22.631], [4.38, 10.421, 18.496], [8.676, 4.448, 16.342], [5.429, 8.501, 14.796], [9.851, 10.374, 18.65], [7.714, 2.274, 18.84], [0.151, 8.631, 18.596], [3.591, 0.154, 16.76], [0.557, 4.241, 14.855], [10.417, 7.312, 22.202], [5.329, 8.768, 17.754], [1.389, 7.313, 20.81], [3.872, 9.06, 22.577], [7.756, 9.061, 21.097], [8.979, 5.445, 14.643], [5.117, 1.989, 19.096], [6.64, 7.312, 20.809], [1.064, 9.059, 22.627], [9.291, 7.197, 18.425], [9.121, 9.063, 22.572], [3.87, 5.565, 22.582], [5.679, 5.212, 15.094], [0.601, 2.994, 17.026], [1.107, 1.987, 18.139], [6.356, 2.067, 18.166], [0.002, 6.678, 14.851], [3.887, 2.637, 14.001], [10.392, 2.14, 19.076], [3.252, 4.985, 12.654], [6.267, 0.696, 17.475], [6.307, 9.656, 14.011], [1.621, 1.738, 15.149], [1.105, 0.548, 17.689]]}, "structure_after_r2SCAN": {"cell_angstrom": [10.5, 10.5, 28.0], "elements": "O O Si O O O O Si Si O O Si O O O Si O O Si Si Si O O Si O O O Si O O Si Si O O O O O Si Si O O O Si Si O O Si O O Si O O O O O O O O O Si O Si Si O O O O Si Si O O Si Hf O O O Hf Hf O O O Hf O Hf O Hf Hf O O Hf Hf O O O O Hf O O O O Hf Hf O Hf Hf O O O O O O O O O Hf Hf Hf Hf O O O O O Hf O O Hf O O O O Hf O O O Hf Hf O O O Hf O O O O P P O O O Be O Be O O", "tags": "10001011101011000110110111110011001110110101000100010101111001010000100011221212111121222222212221121212211211221112122212211111111212221122122111111111111", "positions_angstrom": [[8.49, 2.445, 10.675], [0.514, 7.755, 8.164], [7.578, 5.099, 6.202], [5.448, 2.96, 7.557], [9.922, 0.494, 11.562], [6.96, 9.418, 5.985], [2.005, 4.538, 11.656], [7.805, 3.115, 12.052], [2.843, 0.427, 9.663], [1.35, 4.02, 5.618], [1.699, 1.587, 12.642], [0.034, 3.964, 6.602], [1.463, 1.003, 10.206], [6.086, 2.871, 14.988], [3.249, 5.728, 5.848], [6.077, 6.374, 8.456], [7.47, 6.648, 5.629], [10.3, 5.862, 10.207], [8.994, 0.964, 10.354], [3.808, 7.034, 6.612], [5.396, 4.787, 10.855], [6.516, 3.804, 11.37], [5.039, 7.69, 5.784], [-0.24, 2.628, 15.322], [1.281, 6.976, 12.035], [7.344, 1.822, 12.924], [7.824, -0.236, 10.496], [4.623, 9.3, 11.533], [6.71, 7.757, 7.889], [0.316, 5.029, 7.794], [6.632, 9.892, 9.579], [2.273, 1.396, 14.167], [4.504, 6.445, 7.986], [2.979, 3.756, 7.689], [8.606, 4.163, 12.932], [3.734, 10.496, 10.942], [2.161, 7.942, 14.246], [4.164, 3.02, 8.514], [1.309, 5.774, 10.967], [8.741, 2.072, 15.094], [4.05, 3.232, 5.366], [2.043, 6.181, 9.521], [5.555, 2.891, 5.95], [1.015, 0.525, 11.705], [9.461, 0.794, 8.796], [3.743, 1.508, 8.922], [9.966, 0.881, 7.267], [5.486, 8.955, 10.089], [0.534, 10.145, 6.954], [2.902, 4.169, 6.098], [2.411, 9.718, 8.694], [6.054, 6.066, 10.029], [6.595, 4.036, 5.438], [4.607, 5.368, 12.167], [0.008, 2.388, 6.99], [6.592, 10.76, 14.927], [5.729, 9.601, 12.598], [3.678, 8.095, 12.076], [1.431, 9.516, 12.072], [0.559, 6.25, 8.805], [9.084, 4.483, 6.037], [7.189, 1.768, 14.568], [1.488, 8.949, 7.608], [4.485, 3.919, 9.815], [8.576, 0.774, 6.457], [6.12, 1.372, 5.775], [6.996, 5.216, 7.738], [7.029, 0.372, 6.711], [2.098, 8.189, 12.662], [2.605, 8.134, 6.722], [6.599, 0.377, 8.336], [6.583, 7.89, 6.265], [4.353, 3.901, 15.432], [2.045, 9.146, 19.129], [5.208, 5.71, 22.725], [0.289, 0.462, 20.919], [3.105, 4.259, 18.612], [1.4, 9.209, 21.201], [3.006, 5.3, 14.108], [8.066, 3.96, 20.72], [4.235, 5.818, 18.654], [1.522, 5.841, 15.367], [4.943, 3.415, 17.351], [8.243, 4.317, 18.366], [2.766, 2.212, 22.689], [3.117, 9.07, 15.751], [9.314, 0.458, 22.306], [2.819, 0.463, 20.725], [8.015, 2.212, 22.68], [1.403, 2.212, 21.21], [6.65, 5.709, 21.197], [8.013, 5.714, 22.676], [5.21, 9.205, 22.725], [1.453, 2.494, 18.938], [-0.043, 2.21, 22.733], [4.065, 0.456, 22.31], [2.817, 3.959, 20.726], [6.927, 9.235, 19.028], [3.034, -0.031, 14.269], [5.536, 3.957, 20.918], [2.928, 7.299, 18.607], [4.063, 7.457, 22.303], [7.901, 0.253, 17.146], [4.064, 3.958, 22.311], [6.652, 2.209, 21.203], [6.99, 5.689, 19.065], [2.294, 7.313, 16.644], [0.286, 3.96, 20.92], [1.726, 5.692, 19.048], [7.22, 6.53, 13.767], [8.064, 7.458, 20.714], [5.536, 0.458, 20.916], [9.489, 5.761, 18.44], [2.608, 4.453, 16.608], [5.372, 6.763, 13.892], [9.311, 3.96, 22.308], [6.443, 9.466, 16.985], [1.4, 5.711, 21.203], [-0.044, 5.712, 22.727], [8.068, 0.463, 20.718], [7.461, 7.84, 16.82], [2.814, 7.457, 20.719], [5.209, 2.206, 22.729], [3.292, 10.565, 18.555], [8.125, 4.583, 16.38], [5.072, 8.636, 14.985], [8.826, 10.541, 18.799], [6.625, 2.426, 18.927], [-0.889, 8.806, 18.831], [2.532, 0.136, 16.812], [0.094, 4.105, 14.763], [9.311, 7.459, 22.3], [4.28, 8.906, 17.689], [0.283, 7.46, 20.908], [2.766, 9.208, 22.675], [6.65, 9.208, 21.195], [8.721, 5.334, 14.65], [4.051, 2.151, 19.13], [5.534, 7.459, 20.908], [-0.042, 9.206, 22.725], [8.285, 7.349, 18.584], [8.015, 9.21, 22.671], [2.765, 5.712, 22.681], [5.244, 5.661, 15.388], [0.038, 2.977, 16.935], [0.163, 2.108, 18.187], [5.3, 2.188, 18.213], [-0.292, 6.55, 14.995], [3.291, 2.604, 14.379], [9.371, 2.418, 18.972], [3.113, 4.889, 12.634], [5.218, 0.828, 17.523], [5.736, 9.81, 14.103], [0.863, 1.492, 15.003], [0.146, 0.628, 17.93]]}, "run_times": ["melt and quench of 2 cells with the learned potential PET-MAD, 64 runs (155 atoms): 3,953 to 5,178 s each on 4 vCPUs (AMD EPYC).", "r²SCAN relaxation, 128 runs (155 atoms): 99 to 904 s each on 16 vCPUs (AMD EPYC, Intel Xeon).", "HSE06 single point, 3 runs (155 atoms): 358 to 512 s each on 16 vCPUs (AMD EPYC)."]}